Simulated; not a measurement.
{"formula": "TaFeAl", "space_group": "Imma", "property": "Bader charges", "method": {"name": "r²SCAN, with Bader's analysis of the density", "program": "our DFT code", "known_error": "In our tests on over 100 crystals, our DFT code's and VASP's mean charges of an element differed by 0.01 e in the median, and by about 0.3 e at most, in perchlorates, where our DFT code's match a calculation with all the electrons."}, "notes": ["Sites are numbered by element in the order of the structure's list, and are given only where an element's atoms differ by 0.05 e or more.", "A range is over the atoms of one site, which the magnetic order or its distortion makes unlike.", "A Bader charge is not an oxidation state: in a salt it's usually smaller, and in an alloy it also counts how the atoms share the space.", "Our own script averages the atoms' charges, and gives any maximum of the density on a bond between two like atoms of a non-metal or metalloid to those atoms.", "Electrons between the atoms, as in an electride, count as an atom's unless the density has a maximum there.", "The values leave out spin–orbit coupling.", "The remaining notes are on the crystal's structure and ground state.", "r²SCAN puts the magnetic metals Cr, Fe and Co too low in energy beside many of their compounds, so one that has been made can seem unstable, most of all where that element is among its competing phases.", "r²SCAN can give a metal moments that are too large, or that the real one lacks, and can choose the wrong order."], "caution": "The crystal's structure or ground state is in some doubt; see the notes after the results.", "values": {"mean_charges_e": {"Ta": 0.52, "Fe": -1.65, "Al": 1.13}, "charges_of_unlike_sites_e": {"Al": {"from": 1.1, "to": 1.16}}, "mean_basin_volumes_Å3": {"Ta": 16.9, "Fe": 17.6, "Al": 8.4}}, "structure": {"cell": {"a": 4.888, "b": 5.021, "c": 6.99}, "sites": [["Ta", "4e", 0, 0.25, 0.6265], ["Fe", "4c", 0.25, 0.25, 0.25], ["Al", "4a", 0, 0, 0]], "relaxed_in": "r²SCAN", "starting_structure": "a calculated one from the Alexandria database"}, "ground_state": {"method": "r²SCAN", "program": "our DFT code", "energy_above_hull_meV_per_atom": 1, "magnetic_order": "antiferromagnetic"}, "notes_on_the_results": {"notes": ["The remaining notes are on the crystal's structure and ground state.", "In its magnetic order, a distortion shifts atoms by up to 0.01 Å, which is averaged out in the structure that is given."]}, "run_times": {"this_property": ["Our DFT code, r²SCAN single point with Bader charges (24 atoms, 256 k-points, spin-polarised): 1.8 min on 16 vCPUs (AMD EPYC)."]}}